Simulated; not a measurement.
{"formula": "FeIF3", "space_group": "P2_1/c", "property": "magnetocrystalline anisotropy and orbital moments", "method": {"name": "r²SCAN with spin–orbit coupling, in the projected form, by second variation, without the spins' canting", "program": "dft", "known_error": "On insulators with first-row d³ or high-spin d⁵ ions in our tests, it missed the measured anisotropy by up to 0.35 meV per magnetic atom. On eight of those in the DFT code, second variation missed by up to 0.13 meV, which was half of that crystal's measured value, and gave the wrong sign for one with a tiny anisotropy. r²SCAN has no unique form for spins that can tilt. On 60 random magnets with small cells, in the DFT code but with older PAW data and coarser k-meshes, the spin–orbit part in its multicollinear form, which we trust less, differed from the projected form's by a median of 21%, and had the other sign for 6."}, "notes": ["None of the insulators with first-row d³ or high-spin d⁵ ions that we set against measurement had a measured anisotropy over 0.3 meV per magnetic atom. Where the calculated one was larger, PBE and r²SCAN have differed by as much as a factor of two or three.", "The anisotropy is for 0 K, and includes the dipolar energy. We haven't tested the orbital moments against measurements.", "An element's sites are numbered as they come in the structure.", "The remaining notes are on the crystal's structure and ground state.", "In our tests on five chlorides and bromides, the gap in r²SCAN with a U was up to 1.5 eV too narrow. We have tested no fluoride, whose gap may be several eV too narrow.", "r²SCAN+U can choose the wrong magnetic order, or give one to a crystal that really has none."], "structure": {"cell": {"a": 8.414, "b": 5.697, "c": 11.135, "beta": 126.17}, "sites": [["Fe", "4e", 0.0319, 0.0118, 0.1504], ["I", "4e", 0.4286, 0.0181, 0.0811], ["F", "4e", 0.0085, 0.7141, 0.508], ["F", "4e", 0.0117, 0.7337, 0.7591], ["F", "4e", 0.297, 0.029, 0.2611]], "relaxed_in": "r²SCAN+U (U = 2.5 eV on Fe)", "starting_structure": "a calculated one from the Alexandria database"}, "values": {"anisotropy_constant_MJ_per_m3": 1.05, "anisotropy_energy_meV_per_magnetic_atom": 0.7, "easy_axis": "[−0.43 0 1]", "hard_axis": "[1 0 0.58]", "direction_is_clear_of_the_known_error": true, "orbital_moments_μB": {"spins along [−0.43 0 1]": {"Fe": 0.036, "I": 0.012, "F3": 0.002}, "spins along b": {"Fe": 0.018, "I": -0.002, "F3": 0.003}}}, "ground_state": {"method": "r²SCAN+U", "program": "dft", "energy_above_hull_meV_per_atom": 173, "magnetic_order": "antiferromagnetic"}, "notes_on_the_results": {"notes": ["In the calculated order, spins are opposed in all of the Fe–Fe pairs at 3.07 Å and in all at 3.84 Å. The real crystal's pattern can be another.", "Spin–orbit coupling is added to the collinear state by second variation. In r²SCAN the spin moments within atomic spheres are Fe ±3.80, I ±0.04, F3 ±0.23 μB. This calculation leaves out the U, so its moments and gap differ from the ground state's. Without spin–orbit coupling, and on a rough k-mesh, the gap is about 0.8 eV.", "The easiest direction is [−0.43 0 1]. Spins along b cost 0.70 meV per magnetic atom more, and along [1 0 0.58], the hardest, 0.83. The barrier between the first two is K = 1.05 MJ/m³.", "In meV per magnetic atom, the energy along b less that along [−0.43 0 1] is made of +0.74 from spin–orbit coupling in second variation and −0.04 from the dipolar fields between the atoms (without a sample's shape). Half the change in each element's spin–orbit energy is Fe +0.39, I +0.41, F −0.03. That splits what two elements cause together equally between them, and would add up to the first part if second order were exact.", "Orbital moments are means over a site's atoms, projected on orthogonalised (Löwdin) atomic orbitals, in second variation, and positive where parallel to the atom's spin.", "The dipolar part is summed over the spin density of the run without spin–orbit coupling. It leaves out each atom's field on itself, taking an atom to be all the points that lie nearest to it.", "In its projected form, r²SCAN sees the spin density only along the direction that is being tested, so a tilt of the spins away from that direction has no exchange field. Symmetry lets the spins cant when they lie along some of these directions. The projected form leaves out the energy of that canting, which can exceed the whole anisotropy, and reverse its sign. Second variation in the multicollinear form, which includes canting but can also give an ion a false anisotropy, above all one of spin ½, would make the whole energy along b less that along [−0.43 0 1] +0.72 meV per magnetic atom, in place of +0.70.", "The finest k-mesh has 400 points, with a smearing of 0.05 eV. The directions are compared by their free energies at that smearing. The PAW data and the cutoff, of 627 eV, are the defaults of the DFT code."]}, "run_times": {"this_property": ["r²SCAN single point, 2 runs (20 atoms, spin-polarised): 23 s (24 k-points) and 36 s (50 k-points) on 8 vCPUs (Intel Xeon).", "NumPy and SciPy, dipolar sum over the spin density: 17 s on 8 vCPUs (Intel Xeon).", "r²SCAN single point with force-theorem magnetic anisotropy, continued from the converged state, 3 runs (20 atoms, 50 k-points, spin-polarised): from 1.7 min to 7.1 min (400-point k-mesh for the non-self-consistent bands) on 8 vCPUs (Intel Xeon), summing to 15 min.", "Together these used 2.2 vCPU-hours."]}}